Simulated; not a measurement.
{"series": "Wet etching by HF, with 2 further water molecules: Si(SiH₃)–SiH₃, with OH or F on the centre", "what_changes": "the number of F groups on the centre", "about": "These values are gathered from the members' own records, and the series may have further members that aren't given here. A pair of members is compared in the methods that have both. The methods disagree on it if two put it in opposite orders, each by more than any stated margin, and it's otherwise too close to tell if one is within that margin. Signs are counted likewise. A percentage is null where the mean size is within the margin. Agreement between methods doesn't show that they're right.", "quantities": [{"quantity": "the free-energy barrier at 25 °C, in kJ/mol, as the largest rise from the separate reactants, their complex or an intermediate", "methods_and_checks": ["Each cluster is a free molecule, whose name gives the bond that breaks after a dash, or as atoms 1 and 2 of its SMILES, and one step's rate isn't a film's etch rate. The functionals' values are def2-TZVPD single points by PySCF 2.15.1, in SMD water unless another continuum is named, on B3LYP-D4's structures, which a learned potential proposed, and with B3LYP-D4's vibrations. Any CCSD(T) is Psi4 1.11's DLPNO, with MP2's correction to the basis limit and ωB97M-V's solvation. The separate reactants are the cluster alone, and the etchant with its waters, each at 1 mol/L but for water, which is pure. Every method's barrier is along the path whose top is the lowest found by ωB97M-V, though it may start from a minimum beside that path, and every method's highest free energy is on that same path, which needn't be the lowest by the other methods. These calculations missed their check against measurements. ωB97M-V's barriers are 13 kJ/mol (17%) off on average for molecules in water, and order 49 of 53 clearly different pairs rightly, but its differences are about as far off as the measured ones are large. Against films' etch rates it's 27 kJ/mol (30%) off for Si, Ge and their compounds, and 44 (54%) too low for metals' oxides. It orders only 24 of 35 clear pairs of films rightly, and wrongly makes nitride faster than silica in dilute HF, and Ge slower than Si in H₂O₂."], "members": [{"member": "Si(SiH₃)(OH)₂–SiH₃", "note": "Associative.", "ωB97M-V": 78.7, "PBE0-D3(BJ)": 82.4, "r²SCAN-D4": 73.2, "LC-ωPBE-D3(BJ)": 99.7, "CCSD(T)": 92.5, "ωB97M-V in C-PCM": 92.1}, {"member": "Si(SiH₃)F₂–SiH₃", "note": "Associative.", "ωB97M-V": 89.2, "PBE0-D3(BJ)": 91.8, "r²SCAN-D4": 79.6, "LC-ωPBE-D3(BJ)": 105.3, "CCSD(T)": 105.2, "ωB97M-V in C-PCM": 107.9}], "agreement": {"margin": 4.0, "all methods": {"on_each_member's_sign": {"agree": 2, "disagree": 0}, "on_each_pair's_order": {"agree": 1, "disagree": 0}}, "PBE0-D3(BJ) against ωB97M-V": {"on_each_member's_sign": {"agree": 2, "disagree": 0}, "on_each_pair's_order": {"agree": 1, "disagree": 0}, "mean_difference": 3.15, "mean_absolute_difference_as_percent_of_the_mean_size": 3.8, "mean_absolute_difference_in_changes_between_members_as_percent_of_their_mean_size": 10.5}, "r²SCAN-D4 against ωB97M-V": {"on_each_member's_sign": {"agree": 2, "disagree": 0}, "on_each_pair's_order": {"agree": 1, "disagree": 0}, "mean_difference": -7.55, "mean_absolute_difference_as_percent_of_the_mean_size": 9.0, "mean_absolute_difference_in_changes_between_members_as_percent_of_their_mean_size": 39.0}, "LC-ωPBE-D3(BJ) against ωB97M-V": {"on_each_member's_sign": {"agree": 2, "disagree": 0}, "on_each_pair's_order": {"agree": 1, "disagree": 0}, "mean_difference": 18.5, "mean_absolute_difference_as_percent_of_the_mean_size": 22.1, "mean_absolute_difference_in_changes_between_members_as_percent_of_their_mean_size": 46.7}, "CCSD(T) against ωB97M-V": {"on_each_member's_sign": {"agree": 2, "disagree": 0}, "on_each_pair's_order": {"agree": 1, "disagree": 0}, "mean_difference": 14.9, "mean_absolute_difference_as_percent_of_the_mean_size": 17.7, "mean_absolute_difference_in_changes_between_members_as_percent_of_their_mean_size": 21.0}, "ωB97M-V in C-PCM against ωB97M-V": {"on_each_member's_sign": {"agree": 2, "disagree": 0}, "on_each_pair's_order": {"agree": 1, "disagree": 0}, "mean_difference": 16.0, "mean_absolute_difference_as_percent_of_the_mean_size": 19.1, "mean_absolute_difference_in_changes_between_members_as_percent_of_their_mean_size": 50.5}}}, {"quantity": "the path's highest free energy above the separate reactants at 25 °C, in kJ/mol", "methods_and_checks": ["Each cluster is a free molecule, whose name gives the bond that breaks after a dash, or as atoms 1 and 2 of its SMILES, and one step's rate isn't a film's etch rate. The functionals' values are def2-TZVPD single points by PySCF 2.15.1, in SMD water unless another continuum is named, on B3LYP-D4's structures, which a learned potential proposed, and with B3LYP-D4's vibrations. Any CCSD(T) is Psi4 1.11's DLPNO, with MP2's correction to the basis limit and ωB97M-V's solvation. The separate reactants are the cluster alone, and the etchant with its waters, each at 1 mol/L but for water, which is pure. Every method's barrier is along the path whose top is the lowest found by ωB97M-V, though it may start from a minimum beside that path, and every method's highest free energy is on that same path, which needn't be the lowest by the other methods. These calculations missed their check against measurements. ωB97M-V's barriers are 13 kJ/mol (17%) off on average for molecules in water, and order 49 of 53 clearly different pairs rightly, but its differences are about as far off as the measured ones are large. Against films' etch rates it's 27 kJ/mol (30%) off for Si, Ge and their compounds, and 44 (54%) too low for metals' oxides. It orders only 24 of 35 clear pairs of films rightly, and wrongly makes nitride faster than silica in dilute HF, and Ge slower than Si in H₂O₂."], "members": [{"member": "Si(SiH₃)(OH)₂–SiH₃", "ωB97M-V": 78.7, "PBE0-D3(BJ)": 82.4, "r²SCAN-D4": 73.2, "LC-ωPBE-D3(BJ)": 99.7, "CCSD(T)": 92.5, "ωB97M-V in C-PCM": 92.1}, {"member": "Si(SiH₃)F₂–SiH₃", "ωB97M-V": 89.2, "PBE0-D3(BJ)": 91.8, "r²SCAN-D4": 79.6, "LC-ωPBE-D3(BJ)": 105.3, "CCSD(T)": 105.2, "ωB97M-V in C-PCM": 107.9}], "agreement": {"margin": 4.0, "all methods": {"on_each_member's_sign": {"agree": 2, "disagree": 0}, "on_each_pair's_order": {"agree": 1, "disagree": 0}}, "PBE0-D3(BJ) against ωB97M-V": {"on_each_member's_sign": {"agree": 2, "disagree": 0}, "on_each_pair's_order": {"agree": 1, "disagree": 0}, "mean_difference": 3.15, "mean_absolute_difference_as_percent_of_the_mean_size": 3.8, "mean_absolute_difference_in_changes_between_members_as_percent_of_their_mean_size": 10.5}, "r²SCAN-D4 against ωB97M-V": {"on_each_member's_sign": {"agree": 2, "disagree": 0}, "on_each_pair's_order": {"agree": 1, "disagree": 0}, "mean_difference": -7.55, "mean_absolute_difference_as_percent_of_the_mean_size": 9.0, "mean_absolute_difference_in_changes_between_members_as_percent_of_their_mean_size": 39.0}, "LC-ωPBE-D3(BJ) against ωB97M-V": {"on_each_member's_sign": {"agree": 2, "disagree": 0}, "on_each_pair's_order": {"agree": 1, "disagree": 0}, "mean_difference": 18.5, "mean_absolute_difference_as_percent_of_the_mean_size": 22.1, "mean_absolute_difference_in_changes_between_members_as_percent_of_their_mean_size": 46.7}, "CCSD(T) against ωB97M-V": {"on_each_member's_sign": {"agree": 2, "disagree": 0}, "on_each_pair's_order": {"agree": 1, "disagree": 0}, "mean_difference": 14.9, "mean_absolute_difference_as_percent_of_the_mean_size": 17.7, "mean_absolute_difference_in_changes_between_members_as_percent_of_their_mean_size": 21.0}, "ωB97M-V in C-PCM against ωB97M-V": {"on_each_member's_sign": {"agree": 2, "disagree": 0}, "on_each_pair's_order": {"agree": 1, "disagree": 0}, "mean_difference": 16.0, "mean_absolute_difference_as_percent_of_the_mean_size": 19.1, "mean_absolute_difference_in_changes_between_members_as_percent_of_their_mean_size": 50.5}}}, {"quantity": "the free energy of the whole reaction with the neutral reagent, between separate molecules with no explicit water at 25 °C, in kJ/mol", "methods_and_checks": ["Each cluster is a free molecule, whose name gives the bond that breaks after a dash, or as atoms 1 and 2 of its SMILES, and one step's rate isn't a film's etch rate. The functionals' values are def2-TZVPD single points by PySCF 2.15.1, in SMD water unless another continuum is named, on B3LYP-D4's structures, which a learned potential proposed, and with B3LYP-D4's vibrations. Any CCSD(T) is Psi4 1.11's DLPNO, with MP2's correction to the basis limit and ωB97M-V's solvation. The separate reactants are the cluster alone, and the etchant with its waters, each at 1 mol/L but for water, which is pure.", "Against eight measured equilibria, ωB97M-V's net reactions are 28 kJ/mol (109%) too favourable for the four in which HF replaces a borate's OH, and 6 (47%) off on average for the rest.", "Against the NBS tables (Wagman et al., J. Phys. Chem. Ref. Data 11, Suppl. 2, 1982), ωB97M-V in SMD hydrates a lone HF 14 kJ/mol (43%) too weakly, and a water 4 kJ/mol (16%) too strongly, which by itself makes the side with HF too high."], "members": [{"member": "Si(SiH₃)(OH)₂–SiH₃", "ωB97M-V": -163.4, "PBE0-D3(BJ)": -140.1, "r²SCAN-D4": -158.7, "LC-ωPBE-D3(BJ)": -147.7, "CCSD(T)": -158.3, "ωB97M-V in C-PCM": -165.0}, {"member": "Si(SiH₃)F₂–SiH₃", "ωB97M-V": -158.3, "PBE0-D3(BJ)": -135.7, "r²SCAN-D4": -154.2, "LC-ωPBE-D3(BJ)": -142.3, "CCSD(T)": -155.2, "ωB97M-V in C-PCM": -159.9}], "agreement": {"margin": 4.0, "all methods": {"on_each_member's_sign": {"agree": 2, "disagree": 0}, "on_each_pair's_order": {"agree": 0, "disagree": 0, "too_close_to_tell": 1}}, "PBE0-D3(BJ) against ωB97M-V": {"on_each_member's_sign": {"agree": 2, "disagree": 0}, "on_each_pair's_order": {"agree": 1, "disagree": 0}, "mean_difference": 23.0, "mean_absolute_difference_as_percent_of_the_mean_size": 14.3, "mean_absolute_difference_in_changes_between_members_as_percent_of_their_mean_size": 13.7}, "r²SCAN-D4 against ωB97M-V": {"on_each_member's_sign": {"agree": 2, "disagree": 0}, "on_each_pair's_order": {"agree": 1, "disagree": 0}, "mean_difference": 4.4, "mean_absolute_difference_as_percent_of_the_mean_size": 2.7, "mean_absolute_difference_in_changes_between_members_as_percent_of_their_mean_size": 11.8}, "LC-ωPBE-D3(BJ) against ωB97M-V": {"on_each_member's_sign": {"agree": 2, "disagree": 0}, "on_each_pair's_order": {"agree": 1, "disagree": 0}, "mean_difference": 15.9, "mean_absolute_difference_as_percent_of_the_mean_size": 9.9, "mean_absolute_difference_in_changes_between_members_as_percent_of_their_mean_size": 5.9}, "CCSD(T) against ωB97M-V": {"on_each_member's_sign": {"agree": 2, "disagree": 0}, "on_each_pair's_order": {"agree": 0, "disagree": 0, "too_close_to_tell": 1}, "mean_difference": 4.1, "mean_absolute_difference_as_percent_of_the_mean_size": 2.5, "mean_absolute_difference_in_changes_between_members_as_percent_of_their_mean_size": 39.2}, "ωB97M-V in C-PCM against ωB97M-V": {"on_each_member's_sign": {"agree": 2, "disagree": 0}, "on_each_pair's_order": {"agree": 1, "disagree": 0}, "mean_difference": -1.6, "mean_absolute_difference_as_percent_of_the_mean_size": 1.0, "mean_absolute_difference_in_changes_between_members_as_percent_of_their_mean_size": 0.0}}}]}